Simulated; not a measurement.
{"formula": "Ba5Ir2O10", "space_group": "C222_1", "property": "dielectric response", "method": {"name": "PBEsol+U (U = 2.5 eV on Ir) perturbation theory, at 0 K, in its magnetic order and averaged over that order's domains", "program": "dft", "known_error": "In our tests of PBEsol on magnetic insulators, nearly all with a U, the electronic permittivity was typically 17% above the measured one (17 crystals, whose mean errors ran from 5 to 40%), and the static one typically 15% off, mostly too high, and at worst by about 43% (19, many measured at room temperature), but no tested crystal had a moment on a 4d or 5d metal."}, "notes": ["The indices and the reflectance, at normal incidence, hold well below the gap and above the vibrations, and the polarisability is by Clausius and Mossotti's relation. A single permittivity is a mean over directions, and the single index and the reflectance follow from the mean electronic permittivity. The principal indices are listed lowest first, and the birefringence is their spread.", "Tensors have x along a and y in the plane of a and b, and a Born tensor is that of the atom at its site's listed position, with a row for each direction of the field. An element's sites are numbered in the structure's order.", "The listed frequencies are harmonic, at Γ and transverse, with each degenerate set given once. Stability away from Γ wasn't calculated.", "The static permittivity is for a cell that keeps its shape, so it leaves out any part from a piezoelectric strain.", "The values leave out spin–orbit coupling.", "The remaining notes are on the crystal's structure and ground state.", "The magnetic orders were compared without spin–orbit coupling, which is strong on Ir, and can change which is lowest.", "r²SCAN can choose the wrong magnetic order, or give one to a crystal that really has none."], "caution": "Some of these results are doubtful; see the notes after them.", "values": {"static_permittivity": 26.8, "electronic_permittivity": 9.81, "ionic_permittivity": 16.9, "refractive_index": 3.13, "principal_refractive_indices": [3.003, 3.143, 3.247], "birefringence": 0.245, "reflectance_below_the_gap": 0.266, "electronic_polarisability_Å3_per_formula_unit": 47.9, "static_permittivity_tensor": [[24.3, 0, 0], [0, 30.6, 0], [0, 0, 25.3]], "electronic_permittivity_tensor": [[9.88, 0, 0], [0, 9.02, 0], [0, 0, 10.5]], "born_charges_e": [{"site": "Ba1", "mean": 2.46, "tensor": [[3.11, 0, -0.04], [0, 3.34, 0], [0.06, 0, 0.93]]}, {"site": "Ba2", "mean": 2.74, "tensor": [[2.86, -0.02, 0.56], [-0.04, 2.74, -0.11], [0.22, 0.03, 2.62]]}, {"site": "Ba3", "mean": 3.73, "tensor": [[2.58, -0.31, 0.26], [-0.33, 2.81, 0.06], [0.03, 0.12, 5.82]]}, {"site": "Ir", "mean": 3.55, "tensor": [[3.2, -0.3, 0.25], [-0.45, 3.59, -0.53], [-0.1, 0.08, 3.85]]}, {"site": "O1", "mean": -3.13, "tensor": [[-2.53, 0, 0], [0, -2.35, 0.07], [0, 0.09, -4.51]]}, {"site": "O2", "mean": -1.7, "tensor": [[-1.12, 0, 0.2], [0, -2.41, 0], [-0.41, 0, -1.57]]}, {"site": "O3", "mean": -2.32, "tensor": [[-1.31, 0.41, 0.12], [0.36, -3.22, -1.04], [0.17, -1.33, -2.44]]}, {"site": "O4", "mean": -2.36, "tensor": [[-2.34, -0.78, -0.87], [-1.02, -1.96, -0.84], [-1.2, -0.76, -2.77]]}, {"site": "O5", "mean": -1.59, "tensor": [[-2.15, 0.64, -0.16], [0.3, -1.49, -0.05], [-0.3, 0.31, -1.13]]}, {"site": "O6", "mean": -2.57, "tensor": [[-2.57, -0.67, 0.87], [-0.67, -1.76, 0.62], [1.7, 1.01, -3.38]]}], "infrared_active_frequencies_cm-1": [38, 45, 53, 58, 71, 72, 73, 76, 77, 83, 83, 88, 88, 89, 91, 91, 93, 98, 100, 101, 101, 104, 106, 115, 118, 119, 124, 128, 132, 136, 150, 150, 161, 172, 179, 186, 190, 218, 239, 243, 246, 264, 265, 270, 291, 295, 302, 303, 304, 320, 329, 336, 344, 357, 358, 386, 404, 406, 422, 427, 480, 482, 520, 530, 535, 555, 560, 562, 582, 604, 605, 609, 645, 691, 700], "permittivity_that_each_adds": [0.1, 0.0, 0.01, 0.7, 0.29, 0.01, 0.14, 0.61, 0.0, 0.06, 0.02, 1.02, 0.59, 0.0, 0.15, 0.05, 0.79, 1.84, 0.61, 0.01, 1.2, 1.47, 0.01, 0.04, 0.18, 0.27, 0.03, 0.02, 0.53, 0.01, 0.05, 1.93, 0.31, 0.2, 0.02, 0.04, 0.0, 0.58, 0.01, 0.0, 0.0, 0.01, 0.0, 0.14, 0.01, 0.0, 0.01, 0.0, 0.0, 0.11, 0.4, 0.05, 0.36, 0.0, 0.0, 0.56, 0.01, 0.03, 0.01, 0.0, 0.0, 0.0, 0.02, 0.01, 0.0, 0.38, 0.01, 0.34, 0.03, 0.03, 0.08, 0.07, 0.37, 0.0, 0.0], "other_optical_frequencies_cm-1": [38, 46, 85, 90, 100, 102, 106, 122, 132, 136, 170, 187, 223, 238, 270, 305, 322, 361, 421, 520, 552, 582, 608, 704], "highest_polar_longitudinal_frequency_cm-1": 701}, "structure": {"cell": {"a": 6.002, "b": 10.365, "c": 17.827}, "sites": [["Ba", "4b", 0, 0.1655, 0.25], ["Ba", "8c", 0.0071, 0.4991, 0.3674], ["Ba", "8c", 0.0231, 0.1629, 0.0155], ["Ir", "8c", 0.0072, 0.1673, 0.6782], ["O", "4a", 0.3689, 0, 0], ["O", "4b", 0, 0.6789, 0.25], ["O", "8c", 0.0203, 0.0118, 0.6192], ["O", "8c", 0.2165, 0.2431, 0.8838], ["O", "8c", 0.2345, 0.0959, 0.7508], ["O", "8c", 0.2416, 0.2392, 0.616]], "relaxed_in": "r²SCAN", "starting_structure": "a guess, made by putting other elements into another crystal's structure, and relaxing or resizing it with learned potentials"}, "ground_state": {"method": "r²SCAN", "program": "dft", "energy_above_hull_meV_per_atom": 0, "magnetic_order": "antiferromagnetic"}, "notes_on_the_results": {"notes": ["In r²SCAN the gap is under 0.3 eV, so the crystal was relaxed again in PBEsol+U, with a U of 2.5 eV on Ir. These results are for that crystal, and the structure that is given is the one from which it began. The new cell is 2.9% smaller, and its gap on the k-mesh is 0.37 eV.", "The k-mesh may be coarse for the vibrations. It wasn't refined further, since a small error in their forces would change the static permittivity by under 4%.", "The least direct gap is only 0.37 eV in PBEsol+U, whose gaps are usually too narrow, so the electronic permittivity and the figures that grow with it may be too large. In our tests r²SCAN's ε∞ was 7% above measurement in GaAs, but 29% in Cu₂O, whose band edge has d states.", "Of the 16.9 that the ions add to the mean permittivity, 1.93 comes from the vibration at 150 cm⁻¹ (kinetic energy 69% Ba, 18% Ir and 13% O), 1.84 from that at 98 cm⁻¹ (72% Ba, 16% Ir and 12% O) and 1.47 from that at 104 cm⁻¹ (71% Ba, 18% Ir and 10% O). The lowest vibration that adds 0.1 or more is at 38 cm⁻¹ (53% Ba, 26% Ir and 21% O), and adds 0.10. The polar vibrations' mean frequency, weighted by what each adds and taken over inverse squares, is 105 cm⁻¹.", "The lowest optical vibration's kinetic energy is 55% Ba, 28% Ir and 17% O, and the highest one's 96% O.", "With so narrow a gap the electronic permittivity can be far off.", "A separate calculation in HSE06, on the structure that is given, gave a mean electronic permittivity of 5.07. HSE06 was usually the nearer to measurement in our tests on magnets, so this record's electronic permittivity and indices may be too high by more than its known error says. But with so narrow a gap HSE06's can be far off too.", "The remaining notes are on the crystal's structure and ground state.", "The crystal's relaxation began in space group Cmc2_1 with 34 atoms in the primitive cell, and didn't keep that symmetry.", "The ground state's band edges weren't searched for again with spin–orbit coupling, so its gap with that may be too wide.", "Without a U, the gap in r²SCAN of a compound with moments on an open d shell can be several times too narrow.", "By the formula's charges, its Ir has four 5d electrons, and in an octahedron spin–orbit coupling usually leaves such an ion with no moment (J = 0). So the real crystal may well have no moments on Ir, and no order of them. In our tests K₂OsBr₆ and Ba₂YIrO₆ kept their moments even with the coupling, though both are really non-magnetic (Warzanowski et al., doi:10.1103/PhysRevB.108.125120, 2023; and Hammerath et al., arXiv:1707.06027, 2017)."]}, "run_times": {"this_property": ["PBEsol+U single point, 7 runs (68 atoms, spin-polarised): from 29 s (12 k-points) to 1.7 min (48 k-points) on 16 vCPUs (AMD EPYC), summing to 6.2 min.", "PBEsol+U search for the lowest filling of the orbitals (68 atoms, 4 k-points, spin-polarised, light settings): 6.1 min on 16 vCPUs (AMD EPYC).", "PBEsol+U relaxation, 2 runs (68 atoms, spin-polarised): 83 s (40 k-points, 2 steps) and 3.5 min (20 k-points, 12 steps) on 16 vCPUs (AMD EPYC).", "PBEsol+U single point with band energies, 3 runs (68 atoms, 40 k-points, spin-polarised): from 88 s (bands at 10 k-points) to 3.5 min (bands at 59 k-points) on 16 vCPUs (AMD EPYC), summing to 6.7 min.", "PBEsol+U DFPT Γ-point phonons, permittivity and Born charges with their ground state (68 atoms, 40 k-points, further k-points of its own for the field's response, spin-polarised): 94 min on 16 vCPUs (AMD EPYC).", "Together these used 32 vCPU-hours."]}}